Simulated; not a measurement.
{"what": "Modifying a surface, as before an etch: H replaced by Cl, on diamond(100)-(2×1), with one H on each dimer atom", "coverage": "1 exchange in the cell, which is 1.0 per nm², or 1/16 for each (1×1) cell of the unreconstructed face", "series": "The coverage changes, through 1, 4, 8, 12 and 16 in the cell.", "method": "Plane-wave PAW DFT in our DFT code, with a smooth cutoff centred on 570 eV, a Γ-centred 3×3 mesh, a dipole correction, and Gaussian smearing of 0.02 eV, extrapolated to zero. Slabs and gases were relaxed in r²SCAN+rVV10. RPBE, rev-vdW-DF2 and HSE06 are single points on the r²SCAN+rVV10 structures and lattice, and of those only rev-vdW-DF2 has dispersion. The cell keeps the untreated lattice, so a modified layer can be strained. Energies have no zero-point, thermal or spin–orbit terms, and none is a barrier. Each slab's energy had a search for lower electronic states, spin-polarised ones included (a lighter one in HSE06). Each gas is the lowest of a few shapes, in each functional's own lowest spin, which needn't be the measured ground state.", "starting_surface": "C₁₂₈H₃₂, over 101.2 Å². The slab was cut from the bulk crystal, with 8 atomic layers and a back of H-ended dimers. The lowest 3 layers and their H are held.", "search": "Basin hopping with short anneals, on the learned potentials PET-MAD-XS and PET-MAD-S (1.6), which have no spin, tried 4,533 structures, with the added atoms on the surface, in its bonds and beneath it. The lowest structures with other added elements were also tried here, first on a learned potential. The surface's own atoms could move, but none was added or lost beyond the exchange, which fixes only the net composition. A structure didn't count if a molecule had come off (but for a hydride that hydrogen bonds hold), if two like added atoms had bonded, if one lay among the held atoms, or if it stood over 6 Å above the starting top. DFT calculated 2 of them and relaxed 2, with PET-MAD-S choosing the optimiser's steps. The lowest in this cell needn't be the real surface's form, nor one that it can reach.", "known_errors": "This kind's check against measurements passed for structures, and missed for energies and levels. In r²SCAN+rVV10, 25 bond lengths of adatoms on metals, Si and Ge were off by a mean 1.3% (0.03 Å), and the commonest site was right in all 30 layers, though for I on Ni(100) the lowest structure was a rebuilt one, and not the measured overlayer. It overbound H, O, Cl and I on metals by a mean 12% of the bond to the free atom (0.41 eV in 14 cases, against a mark of 8%), and by 28% in the four with a halogen. On those 14, rev-vdW-DF2 erred by 12% and RPBE by 5%. They take the lowest calculated coverage, which can be below the measured one. In r²SCAN+rVV10, eight changes of a work function, ionisation energy or electron affinity were off by a mean 38% (0.51 eV, against a mark of 25%), and 11 of 12 measured signs were right. The largest error was 87% (2.6 eV), for O on diamond, where the search found a rebuilt layer that the real surface needn't have. No binding energy was checked on a semiconductor. Against nine measured enthalpies of reactions among main-group gases, the bare electronic energies were off by a mean 2% (0.16 eV) in r²SCAN+rVV10, 8% in RPBE, 5% in rev-vdW-DF2 and 2% in HSE06. Against four of tungsten's fluorides, which also lack spin–orbit coupling, r²SCAN+rVV10 overbound by a mean 7% (0.9 eV). Removal energies haven't been checked against measurements, and aren't etch rates. They can jump by several eV between coverages, with how well the hole heals. Of about 1,600 whose remaining atoms another calculation also reached, a fifth were over 10% lower with the rest in its lowest known form. RPBE's removal energies can be far below the others'. In one test each on Si, TiN and HfO₂, relaxing the slabs in RPBE at its own volume raised them by 1, 5 and 19% (up to 0.65 eV), which closed under a fifth of that difference. A second search, twice as hard and from another seed, ended over 0.05 eV a cell above or below the first in 3 of 78 plain overlayers, and in 33 of 76 rebuilt layers. Those 33 differed by a median 3% of the mean reaction energy (0.04 eV), and four by over 10%. On the same structures and one k-point, VASP differed from our DFT code by a mean 0.7% in both 173 reaction energies (0.01 eV) and 100 removal energies (0.03 eV).", "lowest_structure_in_r²SCAN+rVV10": "The added atoms lie on the surface, and break none of its back bonds.", "reaction_energies_eV (negative is downhill)": [{"reaction": "H(surface) + HCl(g) → Cl(surface) + H₂(g)", "mean_from_the_starting_surface": {"r²SCAN+rVV10": 0.57, "RPBE": 0.92, "rev-vdW-DF2": 0.52, "HSE06": 0.85}, "methods_on_its_sign": "they agree"}, {"reaction": "H(surface) + 1/2 Cl₂(g) → Cl(surface) + 1/2 H₂(g)", "mean_from_the_starting_surface": {"r²SCAN+rVV10": -0.39, "RPBE": 0.02, "rev-vdW-DF2": -0.34, "HSE06": -0.13}, "methods_on_its_sign": "too near zero to tell"}], "taking_off_an_atom": {"about": "The energy to take one atom of the surface into the gas, alone or with ligands from within 5 Å. PET-MAD-S ranked up to 12 unlike atoms that have enough within that reach, mostly with only their own and the nearest others, and DFT relaxed what the easiest of those left behind. That had no further search, so each value is an upper bound on its reaction's energy in this cell. A lone atom was taken from a modified site. Bonds and moves are net changes, since a like atom can drop into the hole. Only these products were tried.", "from_this_surface": [{"leaves_as": "CCl(g)", "its_unpaired_electrons_in_r²SCAN+rVV10": 1, "energy_eV": {"r²SCAN+rVV10": 9.28, "RPBE": 8.14, "rev-vdW-DF2": 9.23, "HSE06": 9.5}, "methods_on_the_sign": "they agree", "bonds_cut": {"C–C": 3}, "its_ligands": "It had 1 of its 1 ligand already.", "atoms_tried": 6, "largest_move_of_the_rest_Å": 0.36}], "from_the_starting_surface": [{"leaves_as": "CH(g)", "its_unpaired_electrons_in_r²SCAN+rVV10": 1, "energy_eV": {"r²SCAN+rVV10": 10.74, "RPBE": 10.02, "rev-vdW-DF2": 10.79, "HSE06": 11.13}, "methods_on_the_sign": "they agree", "bonds_cut": {"C–C": 3}, "its_ligands": "It had 1 of its 1 ligand already.", "atoms_tried": 3, "largest_move_of_the_rest_Å": 0.38}]}, "the_modified_layer": {"about": "All in r²SCAN+rVV10, as means over each group. For the surface's own atoms, two numbers are the values before and after the modification. Bonds are judged by distance. A back bond joins two of the starting surface's atoms, other than H and terminal groups, and counts as broken once it's 25% longer or another atom has gone into it. ICOHP (more negative for a stronger covalent bond, and not a bond energy) and the bond order ICOBI come from our DFT code's own, still provisional projection, and compare only between bonds of the same elements. Bader's charges are left out where their basins are in doubt. Löwdin's depend on the projection, and show only trends.", "added_atoms": [{"atoms": "1 Cl, bonded to 1 C", "height_over_those_Å": 1.72, "Bader_charge_e": -0.33, "Löwdin_charge_e": -0.1, "Cl–C": {"length_Å": 1.821, "ICOHP_eV": -7.57, "ICOBI": 0.92}}], "lowest_and_highest_added_atom_over_the_starting_top_Å": [0.71, 0.71], "mean_distance_to_the_nearest_like_added_atom_Å": {"Cl": 10.06}, "the_surface's_atoms": [{"atoms": "1 C, bonded to 1 Cl of the added atoms", "rise_Å": 0.0, "Bader_charge_e": [0.01, 0.1], "change_of_Löwdin_charge_e": 0.19, "back_bonds_an_atom": {"before": 3.0, "kept": 3.0}, "kept_back_bonds": {"to": "C", "length_Å": [1.566, 1.566], "ICOHP_eV": [-10.08, -10.16], "ICOBI": [0.961, 0.953]}}], "broken_back_bonds_in_the_cell": 0}, "levels_eV": {"about": "The edges are the highest filled and lowest empty levels on the mesh, from the vacuum over the top face. The whole slab's are often states of its untreated back, so the upper half's take only levels with a third or more of their weight above about the starting slab's middle, and can jump by 1 eV or more as a level crosses that share. They are a thin slab's, which may be surface states, and aren't the bulk's ionisation energy or electron affinity.", "edges": {"r²SCAN+rVV10": {"before": {"whole_slab": [-4.39, -0.44], "upper_half": [-4.39, -0.44]}, "after": {"whole_slab": [-4.8, -0.85], "upper_half": [-4.8, -0.55]}}, "HSE06": {"before": {"whole_slab": [-4.87, -0.55], "upper_half": [-4.87, -0.55]}, "after": {"whole_slab": [-5.29, -0.97], "upper_half": [-5.29, -0.64]}}}, "rise_of_the_vacuum_level_over_the_held_atoms'_potential": {"r²SCAN+rVV10": 0.41, "RPBE": 0.4, "rev-vdW-DF2": 0.39, "HSE06": 0.42}}, "other_structures": {"others_that_r²SCAN+rVV10_relaxed_to_within_0.01_to_0.2_eV_a_cell": 0}, "structure": {"about": "Relaxed in r²SCAN+rVV10, in Cartesian Å, and without its 80 deepest atoms.", "cell": [[10.062, 0.0, 0.0], [0.0, 10.062, 0.0], [0.0, 0.0, 28.0]], "added": ["Cl 7.55 3.90 10.84"], "others": ["H 2.52 8.79 10.13", "H 5.03 8.80 10.13", "H 10.06 8.80 10.13", "H 0.02 3.75 10.13", "H 5.02 3.75 10.13", "H 2.52 3.76 10.13", "H 7.55 8.80 10.12", "H 5.04 6.32 10.11", "H 10.06 6.32 10.11", "H 2.52 6.32 10.11", "H 7.55 6.34 10.11", "H 5.03 1.28 10.10", "H 0.00 1.28 10.10", "H 2.52 1.28 10.10", "H 7.55 1.28 10.10", "C 0.01 3.34 9.12", "C 5.02 3.34 9.12", "C 2.52 8.38 9.12", "C 5.03 8.38 9.12", "C 10.06 8.38 9.12", "C 2.52 3.34 9.12", "C 7.55 3.32 9.12", "C 7.55 8.38 9.11", "C 5.03 6.75 9.11", "C 10.06 6.75 9.10", "C 7.55 6.77 9.10", "C 2.52 6.75 9.10", "C 0.00 1.72 9.10", "C 5.03 1.72 9.10", "C 2.52 1.72 9.10", "C 7.55 1.70 9.09", "C 6.28 3.71 8.32", "C 8.81 3.71 8.32", "C 1.26 8.74 8.31", "C 3.77 8.74 8.31", "C 3.77 3.70 8.31", "C 1.26 3.70 8.31", "C 6.29 8.74 8.31", "C 8.81 8.74 8.31", "C 6.29 6.41 8.29", "C 8.80 6.41 8.29", "C 3.77 6.40 8.29", "C 1.26 6.40 8.29", "C 3.77 1.37 8.29", "C 1.26 1.37 8.29", "C 6.29 1.36 8.29", "C 8.81 1.36 8.29", "C 6.29 5.04 7.50", "C 8.80 5.04 7.50", "C 3.77 5.04 7.50", "C 1.26 5.04 7.49", "C 3.77 0.01 7.49", "C 1.26 0.01 7.49", "C 6.29 0.01 7.49", "C 8.81 0.01 7.49", "C 6.29 2.56 7.31", "C 8.80 2.56 7.31", "C 3.77 7.59 7.31", "C 1.26 7.59 7.31", "C 6.29 7.59 7.31", "C 8.80 7.59 7.31", "C 3.77 2.56 7.31", "C 1.26 2.56 7.31", "C 7.55 5.04 6.57", "C 5.03 5.04 6.57", "C 10.06 5.04 6.57", "C 2.52 5.04 6.57", "C 2.52 0.01 6.57", "C 5.03 0.01 6.57", "C 0.00 0.01 6.57", "C 7.55 0.01 6.57", "C 5.03 2.56 6.46", "C 0.00 2.56 6.46", "C 7.55 2.56 6.46", "C 2.52 7.59 6.46", "C 5.03 7.59 6.46", "C 7.55 7.59 6.46", "C 0.00 7.59 6.46", "C 2.52 2.55 6.45"]}, "run_times": ["r²SCAN+rVV10 relaxation of the starting surface in our DFT code, with other functionals' single points (160 atoms): 915 s on 16 vCPUs (Intel Xeon).", "r²SCAN+rVV10 relaxations of a gas in our DFT code, with other functionals' single points, 5 runs (2 atoms): 29 to 1,543 s each on 8 vCPUs (AMD EPYC, Intel Xeon).", "relaxations with the treatment undone, on the learned potential PET-MAD-S (1.6): 128 s on 16 vCPUs (Intel Xeon 6975P-C).", "r²SCAN+rVV10 relaxations of the surfaces that products leave behind, in our DFT code, with other functionals' single points, 3 runs (158 atoms): 3,378 to 7,049 s each on 16 vCPUs (AMD EPYC 9755, Intel Xeon).", "HSE06 single points in our DFT code, from r²SCAN+rVV10's states, 2 runs (158 to 160 atoms): 79 to 101 s each on one H100.", "a look for atoms to remove, on the learned potential PET-MAD-S (1.6): 74 s on 16 vCPUs (Intel Xeon).", "basin hopping on the learned potentials PET-MAD-XS and PET-MAD-S (1.6), 2 runs (160 atoms): 2,740 to 3,043 s each on 16 vCPUs (AMD EPYC).", "r²SCAN+rVV10 relaxations of a coverage's candidates in our DFT code, with other functionals' single points (160 atoms): 1,294 s on 16 vCPUs (Intel Xeon).", "relaxations with a learned potential, and not DFT, 3 runs (160 atoms): 1 s each on one shared H100."]}